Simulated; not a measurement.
{"property": "XPS core-level shifts at a defect", "host": "diamond", "formula": "C", "space_group": "Fd-3m", "defect": "B on a site of C next to Si on a site of C", "symbol": "B_C–Si_C(+1)", "charge": 1, "series": ["Core-level shifts of the host's atoms around a guest on a site of C next to Si on a site of C in diamond"], "method": "Every value is calculated by DFT, and not measured, in the plane-wave PAW program VASP 6.6.1. The cell has 216 sites, on a lattice from r²SCAN in our DFT code, with one mean-value k-point, a cutoff of 410 eV and the PAW files B_GW, C and Si_GW. The start is the lowest state of this charge in an earlier search of many sites, shapes and spins, in r²SCAN and HSE06. Its relaxation is in the meta-GGA r²SCAN, as a closed shell. That state's bonds, charges and core levels are used to choose at most three atoms, within 5.5 Å of the defect. On that structure, r²SCAN, the screened hybrid HSE06 and the GGA PBEsol give each one's binding energy as the difference of two total energies (ΔSCF), without and with a whole core hole. Its electron leaves the cell, the valence electrons relax, and the atoms and the other core electrons are held. The hole has no spin, and there is no spin–orbit coupling. Such an energy holds a constant of the PAW file, so only its shift is given, from a reference in the same supercell. Our own code aligns each cell with the perfect one by its far atoms' core levels, and takes out the potential of a charged defect's images, as Kumagai and Oba's point charges (Phys. Rev. B 89, 195205) in the crystal's calculated static permittivity. The warm-ups start from neutral atoms' density, which in a charged cell draws a harmless warning from VASP's mixer (BRMIX).", "definitions": "A positive shift is to a higher binding energy. It's that between two peaks of one sample, with one Fermi level, in the limit of few defects. A defect that moves the Fermi level also moves all the peaks together, which isn't counted. A charged defect's own potential is counted, with no screening by free carriers or by a nearby defect of the other sign. The initial-state part is from the Kohn–Sham core level in the ground state, and the screening part is the rest, which is negative where the electrons screen the hole better than at the reference. The final state is the one that an SCF with a closed shell reached, and there are no satellites, widths or intensities. Few atoms lie beside a dilute defect, so a shift doesn't show that its peak could be seen. A small v is a vacancy.", "lab_check": "This method missed its lab check, whose mark was a mean miss of 25%. On 36 shifts of a host's atom with one or two known bonds changed, r²SCAN's mean miss was 0.63 eV, or 56% of the measured shifts' mean size (59% in HSE06 and 52% in PBEsol). Of the 34 that were measured at 0.3 eV or more, it gave 33 the right sign and 1 almost no shift, but it gave the smaller shift of Si–H in silicon the wrong sign. All are lines of O, C, Si, Ge or As, so no metal's line was checked, and none was measured at a lone defect in a bulk crystal. They are of the same bond at a surface, at an interface or in a film, where its strain, screening and charge differ. Our shift was too large in 13 of the 14 where our defect was charged (mostly O–H), and too small in 15 of the 22 where it was neutral. On 6 shifts between two forms of a guest, mostly in heavily doped or implanted samples, r²SCAN's mean miss was 2.55 eV (89%), with every sign right. Most of that miss is from two shifts in SiO₂ between forms of opposite charge, which it made about 2.5 times too large.", "known_error": "In our tests in r²SCAN, a cell about twice as large moved 35 shifts at 16 charged defects by a mean 0.02 eV (1.5% of their mean size) and at most 0.08, and 12 shifts at 6 neutral ones by a mean 0.04 eV (6%) and at most 0.15, at a deep defect in silicon. A cutoff of 600 eV with harder PAW files for the light elements moved 20 shifts by a mean 0.01 eV (0.7%). Like atoms' core levels in the perfect cells differ by up to 0.04 eV, and mostly by under 0.01, so a shift of under 0.1 eV means little. Searching 61 defects again, with three times the random moves, found a lower state at 7 of their 183 stable charges (4%).", "notes": ["With one k-point, atoms that should be alike beside a deep defect in silicon can differ in their places and shifts, and the most shifted of them is the one given. This host has shown the same error.", "In our test on one pair of gas molecules, the frozen core of this PAW file for B made the B 1s shift 7% larger than all-electron ΔSCF's in PySCF.", "In our tests on a few gas molecules, the frozen core of this PAW file for Si made Si 2p shifts about 10% larger than all-electron ΔSCF's in PySCF with bonds to F or Cl, and about 20% with bonds to O."], "lines": [{"line": "B 1s", "atom": "B1", "which": "the defect's own B", "neighbours_in_r²SCAN": "3 C at 1.53 Å and 1 Si at 1.91 Å", "against": "the line of B_C(-1) in the same crystal", "no_value": {"r²SCAN": "With the core hole, a level was partly filled."}}, {"line": "Si 2p", "atom": "Si2", "which": "the defect's own Si", "neighbours_in_r²SCAN": "3 C at 1.73 Å and 1 B at 1.91 Å", "against": "the line of Si_C(0) in the same crystal", "no_value": {"r²SCAN": "With the core hole, a level was partly filled."}}, {"line": "C 1s", "atom": "C4", "which": "the C whose bonds the defect changes most, or one of several such, which is on or near a site of its own, 1.5 Å from the nearest part of the defect", "neighbours_in_r²SCAN": "1 B at 1.53 Å and 3 C at 1.53 to 1.61 Å", "against": "the line of C in the perfect crystal", "note": "With the hole the lowest empty level lies only 0.18 eV in r²SCAN and 0.12 eV in PBEsol above the highest filled one, at this k-point. So some charge may have fallen towards that hole, or another final state may lie close by, and this shift is less sure.", "shift_eV": {"r²SCAN": 0.4, "HSE06": 0.48, "PBEsol": 0.39}, "agreement_between_methods": "The three methods agree on the sign. They span 0.09 eV, or 21% of their mean size.", "parts_in_r²SCAN_eV": {"initial_state": 0.64, "screening": -0.24}, "alignment_and_images_included_in_r²SCAN_eV": 0.67, "reference_sites_in_r²SCAN": [{"neighbours": "4 C at 1.54 Å"}]}], "structure_in_r²SCAN": {"shape": "One B lies 0.41 Å from a 4-fold site of C, with 3 C at 1.53 Å and 1 Si at 1.91 Å. One Si lies on a 4-fold site of C, with 3 C at 1.73 Å and 1 B at 1.91 Å. Those two atoms are 1.91 Å apart.", "largest_force_eV_per_Å": 0.02, "triplet_above_the_closed_shell_at_this_structure_and_k_point_eV": 0.74, "nearest_and_most_shifted_atoms": {"columns": "atom, x, y and z (Å from the defect's middle), and initial-state shift (eV; B 1s, C 1s and Si 2p) from its own site in the perfect crystal, or for one of the defect's own atoms from its reference", "rows": ["B1 -0.551 0.551 0.551 +4.35", "Si2 0.551 -0.551 -0.551 +2.16", "C3 0.649 1.219 1.220 +0.64", "C4 -1.219 1.219 -0.649 +0.64", "C5 -1.219 -0.649 1.220 +0.64", "C6 1.547 0.448 -1.547 -0.24", "C7 -0.448 -1.547 -1.547 -0.25", "C8 1.547 -1.547 0.448 -0.24", "C9 -2.120 2.120 0.330 +1.35", "C10 -0.330 2.120 2.120 +1.35", "C11 -2.120 0.330 2.120 +1.35", "C12 2.375 -0.562 -2.375 +0.88", "C13 0.563 -2.375 -2.374 +0.88", "C14 2.375 -2.375 -0.562 +0.88", "C15 -1.251 -0.587 -2.400 +0.73", "C16 2.400 1.251 -0.587 +0.73", "C17 -2.993 1.206 1.207 +0.90", "C18 -1.206 2.993 1.207 +0.90", "C19 -1.206 1.207 2.994 +0.90"]}, "references": {"B_C(-1)": "One B lies on a 4-fold site of C, with 4 C at 1.58 Å.", "Si_C(0)": "One Si lies on a 4-fold site of C, with 4 C at 1.72 Å."}, "primitive_cell_Å": ["0.0000 1.7799 -1.7799", "-1.7799 -1.7799 0.0000", "0.0000 1.7799 1.7799"], "supercell_matrix": [[-3, 0, 3], [-3, 0, -3], [-3, -6, -3]], "nearest_image_Å": 10.7}, "run_times": ["r²SCAN relaxation in VASP, with core levels and a triplet's single point, 2 runs (216 atoms): 262 to 441 s each on 16 vCPUs (AMD EPYC).", "r²SCAN relaxation of the perfect cell in VASP, with core levels and Bader charges (216 atoms): 156 s on 16 vCPUs (AMD EPYC).", "r²SCAN relaxation in VASP, with core levels, a triplet's single point and Bader charges (216 atoms): 265 s on 16 vCPUs (AMD EPYC).", "r²SCAN single point in VASP, and its Bader charges in critic2 (216 atoms): 141 s on 16 vCPUs (AMD EPYC).", "r²SCAN single points without a core hole and with each, in VASP, from a semilocal warm-up, 4 runs (216 atoms): 120 to 541 s each on 16 vCPUs (AMD EPYC, Intel Xeon).", "HSE06 single point without a core hole, in VASP, from a semilocal warm-up, 2 runs (216 atoms): 300 to 385 s each on 16 vCPUs (AMD EPYC, Intel Xeon).", "HSE06 single point with a core hole, in VASP, from a semilocal warm-up, 2 runs (216 atoms): 319 to 525 s each on 16 vCPUs (AMD EPYC, Intel Xeon).", "PBEsol single points without a core hole and with each, in VASP, from a semilocal warm-up, 2 runs (216 atoms): 156 to 319 s each on 16 vCPUs (AMD EPYC, Intel Xeon).", "PBEsol single point without a core hole, in VASP, from a semilocal warm-up (216 atoms): 80 s on 16 vCPUs (AMD EPYC)."]}